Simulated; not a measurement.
{"formula": "PbTe", "space_group": "Fm-3m", "property": "point defect", "of": {"defect": "I on Te's site"}, "method": {"name": "r²SCAN+rVV10 supercell at one k-point, searched from several starting structures in PBEsol, corrected for its size, and set against HSE06's band edges", "program": "VASP 6.6.1, with our DFT code for the band edges and the permittivity, and pydefect 0.10.1 for the correction", "known_error": "Twenty donors' levels were 0.15 eV from measured ones on average, but the seven deeper than 0.1 eV were 0.4 off and the worst 1.4; formation energies were 0.5 eV off for Schottky and Frenkel pairs, nearly all in halides, and a like calculation of neutral oxygen vacancies was 0.8 eV off."}, "notes": ["Charges from +1 to −1 were calculated, in a supercell of 54 atoms whose images lie 13.8 Å apart. There, at one mean-value k-point, away from Γ, VASP relaxed seven defect structures with PBEsol, and then, with r²SCAN+rVV10, the best at each charge that the defect held. A relaxation stops, often at its first step in the second functional, once it is predicted to gain under 4 meV more in the first or 8 meV in the second, and that gain is counted. One that runs out of steps may have up to 50 meV left. The size correction (after Kumagai and Oba) uses a static permittivity of over 200.", "Only the nearest neighbours are listed, so longer bonds may be left out.", "The remaining notes are on the crystal's structure and ground state.", "The ground state's two gaps alone don't show whether spin–orbit coupling has inverted the bands.", "Without spin–orbit coupling, the gap in r²SCAN+rVV10 of a compound of Pb, Bi or Po can be far wider than the real one, as it is in PbTe and Bi₂Te₃.", "With spin–orbit coupling a gap in r²SCAN+rVV10 is usually too narrow, unless the bands are inverted, so it needn't be nearer the real one than the gap without."], "caution": "Some of these results are doubtful; see the notes after them.", "structure": {"cell": {"a": 6.49}, "sites": [["Pb", "4a", 0, 0, 0], ["Te", "4b", 0.5, 0.5, 0.5]], "relaxed_in": "r²SCAN+rVV10", "starting_structure": "a calculated one from the Materials Project"}, "values": {"host_band_gap_eV": 1.15, "stable_charges": [1, 0], "transition_levels": [{"charges": "+1/0", "above_valence_band_eV": 1.15, "below_conduction_band_eV": 0.0, "kind": "shallow donor"}], "formation_energy_with_fermi_level_at_valence_band_top_eV": {"+1": -0.64, "0": 0.51}, "formation_energy_with_fermi_level_in_mid_gap_eV": -0.06, "growth_for_these_energies": {"favours_the_defect": "most", "chemical_potentials_from_elements_at_0_K_eV": {"I": -1.1, "Te": -0.98}, "in_equilibrium_with": ["elemental Pb", "solid PbI₂ from the Materials Project"]}}, "ground_state": {"method": "r²SCAN+rVV10", "program": "our DFT code", "energy_above_hull_meV_per_atom": 0, "magnetic_order": "none"}, "repeats": [{"of": "the study of a defect", "report": ["With r²SCAN+rVV10, our DFT code recomputed the charge states that are stable or nearly so, on VASP's structures, with its own PAW files and elemental energies. The conditions of growth, the permittivity and HSE06's shift of the band edges weren't recomputed. Our DFT code's orbitals weren't examined, so VASP's runs decide which states count, and which of them move with a band edge. VASP's values are in brackets. Counting from the valence-band top, it has (+1/0) shallow, under 0.01 eV from the conduction-band bottom by a hydrogen-like model (shallow, under 0.01 eV from the conduction-band bottom by a hydrogen-like model). The defect's formation energy in mid-gap is −0.07 eV (−0.06 eV). A shallow level comes from our DFT code's own mass, but the search for a deeper state wasn't repeated.", "VASP finds no acceptor level, and the states that our DFT code repeated give none. A shallow level is a hydrogen-like estimate from our DFT code's own mass, and the search for a deeper state wasn't repeated."], "run_times": {"this_calculation": ["Our DFT code, r²SCAN+rVV10 single point, 2 runs (54 atoms, 1 k-point): 15 s and 42 s (charged cell) on 4 vCPUs (AMD EPYC).", "pydefect, finite-size charge corrections: 2 s on 4 vCPUs (AMD EPYC).", "Our DFT code, r²SCAN+rVV10 single point with band energies, 2 runs (2 atoms, 7×7×7 k-mesh): 4 s (bands at 26 k-points) and 5 s (bands at 4 k-points) on 4 vCPUs (AMD EPYC).", "Together these used 4.5 vCPU-minutes."]}}], "notes_on_the_results": {"notes": ["Aligned by the mean electrostatic potential, HSE06's valence-band top lies 0.13 eV below r²SCAN+rVV10's, and its conduction-band bottom 0.01 eV above r²SCAN+rVV10's, whose gap is 1.02 eV with the supercell's settings. These values leave out spin–orbit coupling, which narrows the ground state's gap by 0.93 eV. Unless it is said below, a deep level stays put while those edges move, so its depth changes by that edge's shift.", "The level (+1/0) is shallow: no deeper state of its electron was found by a search that began in PBEsol, and a hydrogen-like model with a calculated band mass of 0.18 free-electron masses binds it by under 0.01 eV.", "At a charge of +1, it has 6 Pb at 3.40 Å, where Te had 6 Pb at 3.25 Å.", "At a charge of −1 the extra electrons spread widely from each of the search's usual starting structures that settled in PBEsol, whose conduction band lies too low. So three distorted starting structures were relaxed again at a k-point where that band lies 0.48 eV higher. None gave a settled structure with those electrons localised in the gap. A DX centre isn't ruled out.", "I₂ is taken as no richer than at 1000 K and 1 bar, and all else is at 0 K. With the Fermi level less than 0.64 eV above the valence-band top its energy is below zero, so it would form until it had pushed the Fermi level back.", "The remaining notes are on the crystal's structure and ground state.", "The crystal's relaxation began in space group Pnma with 8 atoms in the primitive cell, and ended within 0.03 Å of the higher symmetry of space group Fm-3m."]}, "run_times": {"this_property": ["Our DFT code, r²SCAN single point, 2 runs (2 atoms): 5 s (5×5×5 k-mesh) and 5 s (8×8×8 k-mesh) on 4 vCPUs (AMD EPYC).", "Our DFT code, r²SCAN single point with band energies, 3 runs (2 atoms): from 5 s (7×7×7 k-mesh, bands at 4 k-points) to 6 s (5×5×5 k-mesh, bands at 13 k-points) on 4 vCPUs (AMD EPYC), summing to 17 s.", "Our DFT code, HSE06 single point with band energies (2 atoms, 6×6×6 k-mesh, bands at 1 k-point): 8 s on 16 vCPUs (AMD EPYC).", "Our DFT code, r²SCAN DFPT Γ-point phonons, permittivity and Born charges with their ground state (2 atoms, 7×7×7 k-mesh, 11×11×11 k-mesh for the density and further k-points of its own for the field's response): 56 s on 4 vCPUs (AMD EPYC).", "Our DFT code, r²SCAN DFPT Γ-point phonons with their ground state (2 atoms, 11×11×11 k-mesh): 16 s on 4 vCPUs (AMD EPYC).", "pydefect, finite-size charge corrections, 6 runs: 1 to 3 s each on 4 vCPUs (AMD EPYC), summing to 13 s.", "Its runs, timed or not, include those on the perfect crystal, and any on an element, but not those behind its hull of competing phases."]}}